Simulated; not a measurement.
{"formula": "Gd2Te4O11", "space_group": "C2/c", "property": "refractive index and optical absorption", "method": {"name": "r²SCAN by independent particles, moved to HSE06's gap, without excitons, local fields, phonons or spin–orbit coupling", "program": "dft", "known_error": "We have no test on magnets, and in our tests on 54 other crystals with direct gaps over 1.2 eV, it missed the refractive index measured below the gap by 3% on average."}, "notes": ["Coordinates of k are in the reciprocal axes of the conventional cell.", "The remaining notes are on the crystal's structure and ground state.", "The gap in r²SCAN is typically 20 to 30% too narrow, by our tests.", "r²SCAN can choose the wrong magnetic order, or give one to a crystal that really has none."], "structure": {"cell": {"a": 12.508, "b": 5.176, "c": 16.238, "beta": 105.54}, "sites": [["Gd", "8f", 0.1184, 0.2477, 0.0369], ["Te", "8f", 0.1202, 0.2223, 0.6993], ["Te", "8f", 0.1298, 0.2196, 0.3738], ["O", "4e", 0, 0.6515, 0.25], ["O", "8f", 0.0244, 0.0854, 0.5976], ["O", "8f", 0.0716, 0.3866, 0.4546], ["O", "8f", 0.1462, 0.4462, 0.1683], ["O", "8f", 0.2076, 0.0428, 0.9453], ["O", "8f", 0.2472, 0.0658, 0.6267]], "relaxed_in": "r²SCAN", "starting_structure": "a measured one from the Crystallography Open Database"}, "values": {"refractive_index_at_long_wavelengths": 2.09, "electronic_permittivity": 4.36, "refractive_index_at_589_nm": 2.14, "refractive_index_at_589_nm_by_polarisation": {"at 46° from c": 2.01, "along b": 2.15, "at 31° from a": 2.26}, "birefringence_at_long_wavelengths": 0.226, "birefringence_at_589_nm": 0.252, "abbe_number": 27, "onset_of_direct_absorption_at_1_per_μm_eV": 4.78, "onset_above_band_gap_eV": 0.13, "onset_of_direct_absorption_at_10_per_μm_eV": 4.88, "direct_absorption_at_589_nm_per_μm": 0, "efficiency_of_an_ideal_solar_cell_0.5_μm_thick_by_direct_absorption_percent": 0.0}, "ground_state": {"method": "r²SCAN", "program": "dft", "energy_above_hull_meV_per_atom": 0, "magnetic_order": "antiferromagnetic"}, "notes_on_the_results": {"notes": ["Every transition is moved up by 0.82 eV, which makes the least direct gap 4.77 eV, as in HSE06. The band gap in HSE06 is 4.65 eV, and without phonons nothing is absorbed between the two.", "The transition across r²SCAN's least direct gap, at a point near k = (1, 0.39, 0), is weak: its Kane energy 2|p|²/m is 0.38 eV, as a mean over polarisations. The first transition at that point whose mean Kane energy is 1 eV or more lies 0.60 eV higher.", "The polarisations' onsets lie close together: their spread, from where one reaches 1 per μm to where all do, is 0.07 eV.", "Up to 12 eV, the mean ε₂, smoothed by 0.1 eV, has a peak of 5.7 at 7.4 eV.", "In a magnet one shift for all transitions is crude, and those within an ion's own shell, which colour many such crystals, are missing. Local fields, which are strong in a molecule or a molecular ion, would lower the index most along its bonds, and can halve the birefringence. If p, d or f levels of Te form a band edge, spin–orbit coupling mixes them, which can brighten a weak or forbidden transition, though not one that parity forbids. r²SCAN misplaces the f levels of Gd, so the transitions from or to them are unreliable.", "The onsets share the error of HSE06's gap. In our tests on crystals other than halides to which it gave 4 to 6 eV, HSE06 missed 14 measured band gaps by 0.4 eV on average, nearly always too narrow, and 28 edges of absorption by as much, either way."]}, "run_times": {"this_property": ["HSE06 single point with band energies (34 atoms, 15 k-points, bands at 8 k-points, spin-polarised): 89 s on 32 vCPUs (AMD EPYC).", "r²SCAN single point with independent-particle optics (34 atoms, 98 k-points, 320 bands, k·p interpolation between the k-points, spin-polarised): 12 min on 16 vCPUs (Intel Xeon).", "r²SCAN single point with independent-particle optics (34 atoms, 98 k-points, 1 k-point for the optics, 108 empty bands, spin-polarised): 4.9 min on 16 vCPUs (AMD EPYC).", "Together these used 5.3 vCPU-hours."]}}